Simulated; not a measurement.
{"formula": "RuRhInSn", "space_group": "Pmmm", "property": "Bader charges", "method": {"name": "r²SCAN, with Bader's analysis of the density", "program": "our DFT code", "known_error": "In our tests on over 100 crystals, our DFT code's and VASP's mean charges of an element differed by 0.01 e in the median, and by about 0.3 e at most, in perchlorates, where our DFT code's match a calculation with all the electrons."}, "notes": ["A Bader charge is not an oxidation state: in a salt it's usually smaller, and in an alloy it also counts how the atoms share the space.", "Our own script averages the atoms' charges, and gives any maximum of the density on a bond between two like atoms of a non-metal or metalloid to those atoms.", "Electrons between the atoms, as in an electride, count as an atom's unless the density has a maximum there.", "The values leave out spin–orbit coupling."], "structure": {"cell": {"a": 3.241, "b": 4.485, "c": 4.537}, "sites": [["Ru", "1a", 0, 0, 0], ["Rh", "1g", 0, 0.5, 0.5], ["In", "1d", 0.5, 0, 0.5], ["Sn", "1f", 0.5, 0.5, 0]], "relaxed_in": "r²SCAN", "starting_structure": "a calculated one from the Alexandria database"}, "values": {"mean_charges_e": {"Ru": -0.61, "Rh": -0.71, "In": 0.7, "Sn": 0.63}, "mean_basin_volumes_Å3": {"Ru": 17.8, "Rh": 17.7, "In": 14.6, "Sn": 15.9}}, "ground_state": {"method": "r²SCAN", "program": "our DFT code", "energy_above_hull_meV_per_atom": 84, "magnetic_order": "none"}, "run_times": {"this_property": ["Our DFT code, r²SCAN single point with Bader charges (4 atoms, 3,146 k-points): 45 s on 4 vCPUs (AMD EPYC)."]}}